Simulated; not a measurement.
{"formula": "Cu2AuZn3", "space_group": "Cmmm", "property": "orbital make-up of the electronic states", "method": {"name": "r²SCAN, with Löwdin's projections of the states", "program": "our DFT code", "known_error": "In our tests on 61 crystals, our DFT code and VASP agreed within 0.05 eV on a centre and 1 point on a share nine times in ten, but another choice of orbitals often changes a share by 10 to 60% of itself, and typically moves a centre by 0.1 eV, or by 0.3 for an early metal's d and 0.7 for a metal's p."}, "notes": ["Our DFT code projects the states on free atoms' orbitals, made orthogonal by Löwdin's method, and our own script averages over energy, so counts and shares are approximate.", "A shell's centre is the mean energy of the middle 80% of its filled states, over all its element's atoms, and its marks are the means around their 10% and 90% points. Its count includes its share of the bonds, so a formally empty shell has one too.", "In our tests against measurement (in arXiv:1505.05245 and arXiv:2007.11150), r²SCAN put the d states of Zn and Cd 1.6 to 3.2 eV too high.", "Energies are from the Fermi level, and states are counted down to −12 eV, or −17 for Zn 3d. A shell may have gaps between its marks, so its centre is a mean and needn't be a level. Weight in a distant band can pull a mark far out, and the centre too.", "Densities of states are of both spins, and are converged to about 5%, except beside narrow peaks and in dips. Those at the Fermi level are averaged over about 0.1 eV, so beside a steep edge they take in its tail.", "These states are calculated without spin–orbit coupling, which would split Au 5d."], "caution": "Some of these results are doubtful; see the notes after them.", "structure": {"cell": {"a": 3.918, "b": 11.731, "c": 3.545}, "sites": [["Cu", "4i", 0, 0.3294, 0], ["Au", "2a", 0, 0, 0], ["Zn", "2c", 0.5, 0, 0.5], ["Zn", "4j", 0, 0.1739, 0.5]], "relaxed_in": "r²SCAN", "starting_structure": "a calculated one from the Alexandria database"}, "values": {"filled_shells": {"Cu 3d": {"electrons_per_atom": 9.8, "centre_eV": -3.27, "lower_mark_eV": -4.5, "upper_mark_eV": -2.5}, "Au 5d": {"electrons_per_atom": 9.8, "centre_eV": -5.51, "lower_mark_eV": -7.6, "upper_mark_eV": -3.7}, "Zn 3d": {"electrons_per_atom": 10.0, "centre_eV": -7.86, "lower_mark_eV": -8.3, "upper_mark_eV": -7.0}}, "states_at_the_fermi_level_per_eV_per_atom": 0.25, "mean_states_per_eV_per_atom_in_ranges_from_the_fermi_level": {"−1.5 to 0 eV": 0.3, "−0.3 to 0 eV": 0.25, "0 to 0.3 eV": 0.24, "0 to 1.5 eV": 0.21}, "shares_at_the_fermi_level_percent": {"Cu 3d": 10, "Au 5d": 4, "Zn 3d": 1, "the rest": 85}, "states_at_the_fermi_level_per_eV_per_atom_of_its_element": {"Cu 3d": 0.074, "Au 5d": 0.06, "Zn 3d": 0.006}}, "ground_state": {"method": "r²SCAN", "program": "our DFT code", "energy_above_hull_meV_per_atom": 12, "magnetic_order": "none"}, "notes_on_the_results": {"notes": ["Within 1.5 eV of the Fermi level the density of states, per eV and atom and averaged over about 0.1 eV, is highest (0.37) at −1.45 eV. Within 1.5 eV of the Fermi level it is lowest (0.17) at +1.20 eV.", "The rest of the states lies in shells that aren't named, such as most elements' outer s, or in no orbital, as between the atoms. At the Fermi level it is so large that the named shells are a poor description. Most metals' empty p shells aren't projected on, so their neighbours' counts and shares take in part of that weight."]}, "run_times": {"this_property": ["Our DFT code, r²SCAN single point with density of states (6 atoms, 10×10×10 k-mesh, 6,156-point k-mesh for the density of states): 23 s on 16 vCPUs (AMD EPYC)."]}}